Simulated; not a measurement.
{"property": "hyperfine couplings of a paramagnetic defect, as ESR and ENDOR would see them", "host": "monoclinic HfO₂", "formula": "HfO2", "defect": "La on a site of Hf next to S on a site of O", "symbol": "La_Hf–S_O", "charge": 0, "spin_S": "1/2", "lies_on": "site 2 of O's 2 kinds (3 Hf at a mean 2.08 Å in the crystal)", "method": "Every coupling is calculated by DFT, and not measured, in the plane-wave PAW program VASP 6.6.1 (a patched build), with the tensors as in Szász, Hornos, Marsman and Gali (Phys. Rev. B 88, 075202). Each is under its method's name: the screened hybrid HSE06; DD-PBE0, an unscreened hybrid with a share of 1/ε∞ = 0.22 of exact exchange (with ε∞ from r²SCAN in our DFT code); the meta-GGA r²SCAN; or the GGA PBEsol. With less exact exchange a trapped carrier tends to spread further. The cell has 144 sites, on r²SCAN's lattice from our DFT code, with the Γ point alone, a cutoff of 400 eV and the PAW files Hf_sv, La_GW, O and S_GW. The starting structure and the spin came from an earlier search over sites, shapes and spins, in r²SCAN and HSE06 in our DFT code. HSE06 relaxed it at that spin, aiming at forces under 0.05 eV/Å. Each method was then made self-consistent at that one structure and spin, from HSE06's orbitals. The contact term includes VASP's perturbative term for the core's polarisation at O, which VASP finds with a GGA's potential in every method. It leaves out the frozen core's polarisation at Hf, La and S. No quadrupole coupling is given for La and Hf, as the field gradient there depends too much on the PAW file or on spin–orbit coupling. The calculation is scalar-relativistic, with no spin–orbit coupling, and so has no g shift and no orbital term. It has no vibrations either. Nuclear spins, moments and abundances are from EasySpin's table, after Stone (IAEA INDC(NDS)-0658 and 0650).", "lab_check": "For nuclei other than transition-metal guests' own, the method passed its check against 73 measured couplings of 45 centres: HSE06's median error in a coupling's size was 7%, with 65 within 30%. DD-PBE0's was 7%, r²SCAN's 10% and PBEsol's 19%. HSE06's median error in 16 measured quadrupole couplings' sizes was 8%, and 58 of 71 centres had the point group of their source's model. Signs weren't checked, and many of the measured values were read from abstracts or from others' tables. Another 8 measured centres have no finished calculation.", "known_error": "In tests in HSE06 on a few centres, the largest coupling of the atom with the most spin changed by up to 7% in a cell twice as large (5 centres, in SiC, AlN, Si₃N₄ and HfO₂), by up to 3% with a higher cutoff and finer grids (9 centres), and by under 1% when relaxed further (10). In the first two of those tests, weaker couplings changed by up to 11% and 6%. All of those were at the Γ point. For five more centres in smaller cells of InGaZnO₄, In₂O₃ and ZnO, three of them at a mean-value point, the higher cutoff and finer grids changed none by over 4%. In narrower gaps the spin reaches further, and the errors are larger: for Se⁺ in Si, in PBEsol, 512 sites on a mesh changed the nearest Si's coupling by about 20%, and a weaker one by over a factor of two. Each PAW file was tested on a few small radicals or free ions, against all-electron X2C in PySCF in the same functional, with the coupling's operator by our own code. Each isotope below has VASP's error in a for the worst test with s-like spin, and for the worst with pure p or d spin, whose a comes from polarisation alone, where there was such a test. Those errors are percentages of the all-electron HSE06 value, and a positive one lies on the side away from zero. With p or d spin, much of r²SCAN's and PBEsol's difference from HSE06 in a is this error in the core's treatment, so b and the atoms' spins compare the functionals more fairly. The field gradients weren't tested in that way. Quadrupole couplings of B, Zn, Ga, Ge and In may be somewhat off. Searching 61 defects again, with three times the random moves, found a lower state at 7 of their 183 stable charges (4%).", "definitions": "Couplings are for H = S·A·I, with the state's whole spin S, and include the sign of the isotope's magnetic moment. The isotropic part a is the contact term. The axial part b is half of the dipolar principal value of largest size, so an axial tensor has a + 2b along its axis and a − b across it. At g = 2, 28.0 MHz splits a line by 1 mT. Vzz is the electric field gradient's principal value of largest size, and η is |Vxx − Vyy|/|Vzz|. In the methods other than HSE06, b and Vzz are from the principal values whose axes lie nearest to HSE06's. An atom's spin is the net spin, in electrons, of all the space that is nearer to it than to any other atom, so a vacancy's is shared among its neighbours. The parts by angular momentum are those within its PAW sphere, which misses much of a diffuse orbital and can take in some of a neighbour's. Places are in Å from the defect's middle. They and the axes are in the Cartesian frame of the primitive cell below. A small v is a vacancy.", "notes": ["In the search this charge was never the lowest, at any Fermi level in the gap, so it would be seen only out of equilibrium, as after light or irradiation."], "structure_in_HSE06": {"in_words": "One La lies on a 7-fold site of Hf, with 6 O at 2.24 to 2.45 Å and 1 S at 2.94 Å. One S lies between the sites, with 7 O at 2.32 to 2.97 Å, 3 Hf at 2.45 to 2.74 Å and 1 La at 2.94 Å. A 3-fold site of O is empty, 2.19 Å from the La and 1.06 Å from the S. Those two atoms are 2.94 Å apart.", "atoms_as_element_x_y_z_spin": ["La -0.38 -0.35 -1.61 0.03", "S 0.08 -0.04 1.28 0.55", "O 0.76 1.45 -2.28 0.00", "O 1.59 -1.34 -1.17 0.01", "O -1.21 -1.86 -3.11 0.00", "O -0.23 1.43 3.05 0.30", "Hf -1.08 2.12 1.10 0.01", "Hf 2.35 -0.82 0.66 0.00", "O -1.64 -1.94 -0.30 0.03", "O -1.63 0.85 -3.30 0.00", "O -2.07 1.00 -0.48 0.00", "O 1.02 -2.41 1.24 0.04", "Hf -1.31 -0.28 3.63 -0.01", "O 0.82 2.93 1.26 0.00", "O -2.53 0.82 2.09 0.00", "O -2.01 -1.77 2.28 0.00", "O 2.76 0.76 2.03 0.01", "O 0.43 -1.35 3.91 0.00"]}, "spin_on_all_atoms_by_element": {"HSE06": {"Hf": 0.0, "La": 0.03, "O": 0.42, "S": 0.55}, "DD-PBE0": {"Hf": 0.0, "La": 0.03, "O": 0.43, "S": 0.55}, "r²SCAN": {"Hf": 0.0, "La": 0.03, "O": 0.44, "S": 0.53}, "PBEsol": {"Hf": 0.02, "La": 0.03, "O": 0.46, "S": 0.5}}, "isotopes": {"³³S": {"I": "3/2", "γ/2π_MHz/T": 3.272, "Q_barn": -0.0678, "natural_abundance_percent": 0.76, "tests_on_radicals": {"with s-like spin": {"all_electron_a_in_HSE06_MHz": 230, "VASP's_error_percent": {"HSE06": 1, "r²SCAN": -3, "PBEsol": 3}}, "with pure p spin": {"all_electron_a_in_HSE06_MHz": 34.3, "VASP's_error_percent": {"HSE06": -1, "r²SCAN": -18, "PBEsol": 18}}, "VASP's_error_in_b_in_HSE06_percent": 0}}, "¹³⁹La": {"I": "7/2", "γ/2π_MHz/T": 6.061, "Q_barn": 0.2, "natural_abundance_percent": 99.91, "tests_on_radicals": {"with pure d spin": "none", "with s-like spin": {"all_electron_a_in_HSE06_MHz": 2920, "VASP's_error_percent": {"HSE06": -8, "r²SCAN": -11, "PBEsol": -17}}, "VASP's_error_in_b_in_HSE06_percent": -2}}, "¹⁷O": {"I": "5/2", "γ/2π_MHz/T": -5.774, "Q_barn": -0.0256, "natural_abundance_percent": 0.038, "tests_on_radicals": {"with s-like spin": {"all_electron_a_in_HSE06_MHz": -275, "VASP's_error_percent": {"HSE06": 3, "r²SCAN": 15, "PBEsol": 6}}, "with pure p spin": {"all_electron_a_in_HSE06_MHz": -58.8, "VASP's_error_percent": {"HSE06": 5, "r²SCAN": 69, "PBEsol": 19}}, "VASP's_error_in_b_in_HSE06_percent": 2}}, "¹⁷⁷Hf": {"I": "7/2", "γ/2π_MHz/T": 1.728, "Q_barn": 3.37, "natural_abundance_percent": 18.6, "tests_on_radicals": {"with pure d spin": "none", "with s-like spin": {"all_electron_a_in_HSE06_MHz": 511, "VASP's_error_percent": {"HSE06": 10, "r²SCAN": 10, "PBEsol": 12}}, "VASP's_error_in_b_in_HSE06_percent": -7}}}, "about_the_shells": "No symmetry was imposed on the runs. The approximate point group has those of the crystal's operations that keep the nearby atoms within 0.07 Å (0.2 Å in a flexible network, if its bonds match), and the main spins and their couplings within 15%, in HSE06 or on a mesh if one was run. Spins and tensors are averaged over it, since the supercell and its k-point often have less symmetry than the defect. Where they split like nuclei by more than that, the group found is too low. A shell is the nuclei of one element that lie about as far from the defect's middle and whose principal values match within about 5% of the largest, by symmetry or by chance. Its values are their mean, and its place, neighbours and axis are those of one of them. Only the defect's own atoms, those with the most spin and the most strongly coupled are given, and none that lies nearly as close to the defect's image in the next cell. The values are for one frozen structure, whose spin can be gathered on fewer atoms than ESR finds. A real centre that hops or tunnels between like distortions shows their average, and one on another of the host's sites may differ.", "approximate_point_group": "C1", "shells": [{"nucleus": "³³S", "count": 1, "role": "the defect's own and the one with the most spin in HSE06", "place_Å": "0.08 -0.04 1.28", "neighbours": "2 O at 2.32 to 2.55 Å, 3 Hf at 2.45 to 2.74 Å and 1 La at 2.94 Å", "spin_on_each_atom": {"HSE06": 0.549, "DD-PBE0": 0.545, "r²SCAN": 0.532, "PBEsol": 0.497}, "spin_in_its_sphere_in_HSE06": {"s": 0.015, "p": 0.358, "d": 0.005}, "isotropic_a_MHz": {"HSE06": 35.0, "DD-PBE0": 32.2, "r²SCAN": 55.8, "PBEsol": 32.0}, "axial_b_MHz": {"HSE06": 58.3, "DD-PBE0": 57.9, "r²SCAN": 55.9, "PBEsol": 52.4}, "principal_values_in_HSE06_MHz": [152, -23.5, -23.0], "axis_of_b_in_HSE06": "0.20 0.69 0.69", "quadrupole_coupling_eQVzz/h_MHz": {"HSE06": -30.5, "DD-PBE0": -30.2, "r²SCAN": -28.5, "PBEsol": -27.1}, "η_in_HSE06": 0.11}, {"nucleus": "¹³⁹La", "count": 1, "role": "the defect's own", "place_Å": "-0.38 -0.35 -1.61", "from_the_nearest_atom_with_the_most_spin_Å": 2.94, "neighbours": "6 O at 2.24 to 2.45 Å and 1 S at 2.94 Å", "spin_on_each_atom": {"HSE06": 0.025, "DD-PBE0": 0.025, "r²SCAN": 0.025, "PBEsol": 0.027}, "spin_in_its_sphere_in_HSE06": {"s": 0.001, "p": 0.006, "d": 0.007, "f": 0.003}, "isotropic_a_MHz": {"HSE06": 48.6, "DD-PBE0": 47.3, "r²SCAN": 55.5, "PBEsol": 36.8}, "axial_b_MHz": {"HSE06": 16.2, "DD-PBE0": 16.3, "r²SCAN": 16.8, "PBEsol": 16.6}, "principal_values_in_HSE06_MHz": [81.0, 32.6, 32.2], "axis_of_b_in_HSE06": "0.29 0.12 0.95"}, {"nucleus": "¹⁷O", "count": 1, "place_Å": "-0.23 1.43 3.05", "from_the_nearest_atom_with_the_most_spin_Å": 2.32, "neighbours": "3 Hf at 2.06 to 2.24 Å and 1 S at 2.32 Å", "spin_on_each_atom": {"HSE06": 0.296, "DD-PBE0": 0.294, "r²SCAN": 0.288, "PBEsol": 0.273}, "spin_in_its_sphere_in_HSE06": {"s": 0.009, "p": 0.257}, "isotropic_a_MHz": {"HSE06": -59.0, "DD-PBE0": -56.2, "r²SCAN": -70.0, "PBEsol": -39.4}, "core's_part_of_a_in_HSE06_MHz": 42.9, "axial_b_MHz": {"HSE06": -49.9, "DD-PBE0": -49.4, "r²SCAN": -48.2, "PBEsol": -43.6}, "principal_values_in_HSE06_MHz": [-159, -9.52, -8.66], "axis_of_b_in_HSE06": "-0.28 0.61 0.74", "quadrupole_coupling_eQVzz/h_MHz": {"HSE06": -3.44, "DD-PBE0": -3.42, "r²SCAN": -3.33, "PBEsol": -3.04}, "η_in_HSE06": 0.26}, {"nucleus": "¹⁷O", "count": 1, "place_Å": "1.02 -2.41 1.24", "from_the_nearest_atom_with_the_most_spin_Å": 2.55, "neighbours": "3 Hf at 2.10 to 2.15 Å", "spin_on_each_atom": {"HSE06": 0.04, "DD-PBE0": 0.041, "r²SCAN": 0.046, "PBEsol": 0.052}, "spin_in_its_sphere_in_HSE06": {"s": 0.002, "p": 0.032}, "isotropic_a_MHz": {"HSE06": -10.7, "DD-PBE0": -10.4, "r²SCAN": -12.5, "PBEsol": -8.63}, "core's_part_of_a_in_HSE06_MHz": 5.29, "axial_b_MHz": {"HSE06": -6.63, "DD-PBE0": -6.77, "r²SCAN": -7.64, "PBEsol": -8.05}, "principal_values_in_HSE06_MHz": [-24.0, -4.2, -3.92], "axis_of_b_in_HSE06": "-0.56 0.78 -0.29", "quadrupole_coupling_eQVzz/h_MHz": {"HSE06": 1.51, "DD-PBE0": 1.46, "r²SCAN": 1.31, "PBEsol": 1.19}, "η_in_HSE06": 0.96}, {"nucleus": "¹⁷O", "count": 1, "place_Å": "-1.64 -1.94 -0.30", "from_the_nearest_atom_with_the_most_spin_Å": 3.01, "neighbours": "3 Hf at 2.09 to 2.23 Å and 1 La at 2.42 Å", "spin_on_each_atom": {"HSE06": 0.026, "DD-PBE0": 0.026, "r²SCAN": 0.028, "PBEsol": 0.03}, "spin_in_its_sphere_in_HSE06": {"s": 0.001, "p": 0.018}, "isotropic_a_MHz": {"HSE06": -6.8, "DD-PBE0": -6.61, "r²SCAN": -8.06, "PBEsol": -5.22}, "core's_part_of_a_in_HSE06_MHz": 2.94, "axial_b_MHz": {"HSE06": -3.73, "DD-PBE0": -3.78, "r²SCAN": -4.13, "PBEsol": -4.23}, "principal_values_in_HSE06_MHz": [-14.3, -3.08, -3.07], "axis_of_b_in_HSE06": "0.56 0.63 0.54", "quadrupole_coupling_eQVzz/h_MHz": {"HSE06": 0.86, "DD-PBE0": 0.86, "r²SCAN": 0.88, "PBEsol": 0.8}, "η_in_HSE06": 0.31}, {"nucleus": "¹⁷⁷Hf", "count": 1, "place_Å": "2.35 -0.82 0.66", "from_the_nearest_atom_with_the_most_spin_Å": 2.49, "neighbours": "6 O at 2.05 to 2.20 Å and 1 S at 2.49 Å", "spin_on_each_atom": {"HSE06": 0.002, "DD-PBE0": 0.002, "r²SCAN": 0.0, "PBEsol": 0.005}, "isotropic_a_MHz": {"HSE06": -11.8, "DD-PBE0": -11.6, "r²SCAN": -14.8, "PBEsol": -9.29}, "axial_b_MHz": {"HSE06": -0.63, "DD-PBE0": -0.61, "r²SCAN": -0.74, "PBEsol": -0.44}, "principal_values_in_HSE06_MHz": [-13.1, -11.7, -10.7]}, {"nucleus": "¹⁷⁷Hf", "count": 1, "place_Å": "-1.31 -0.28 3.63", "from_the_nearest_atom_with_the_most_spin_Å": 2.74, "neighbours": "7 O at 2.05 to 2.26 Å and 1 S at 2.74 Å", "spin_on_each_atom": {"HSE06": -0.006, "DD-PBE0": -0.006, "r²SCAN": -0.006, "PBEsol": -0.004}, "spin_in_its_sphere_in_HSE06": {"d": -0.006}, "isotropic_a_MHz": {"HSE06": -11.0, "DD-PBE0": -10.7, "r²SCAN": -10.8, "PBEsol": -8.98}, "axial_b_MHz": {"HSE06": 0.32, "DD-PBE0": 0.31, "r²SCAN": 0.3, "PBEsol": 0.23}, "principal_values_in_HSE06_MHz": [-11.6, -11.0, -10.3]}, {"nucleus": "¹⁷⁷Hf", "count": 1, "place_Å": "-1.08 2.12 1.10", "from_the_nearest_atom_with_the_most_spin_Å": 2.45, "neighbours": "6 O at 2.04 to 2.24 Å and 1 S at 2.45 Å", "spin_on_each_atom": {"HSE06": 0.01, "DD-PBE0": 0.011, "r²SCAN": 0.011, "PBEsol": 0.014}, "spin_in_its_sphere_in_HSE06": {"p": 0.001, "d": 0.006}, "isotropic_a_MHz": {"HSE06": 5.5, "DD-PBE0": 5.79, "r²SCAN": 6.22, "PBEsol": 7.19}, "axial_b_MHz": {"HSE06": 2.63, "DD-PBE0": 2.66, "r²SCAN": 2.6, "PBEsol": 2.8}, "principal_values_in_HSE06_MHz": [10.8, 3.23, 2.5], "axis_of_b_in_HSE06": "-0.45 0.86 0.26"}], "agreement_between_methods": {"about": "Each is against HSE06. The overlap is 1 − Σ|s − s′|/Σ(|s| + |s′|) over all atoms, and is 1 where their spins are the same. The counts and the mean are over the shells above that have a principal value of 5 MHz or more in HSE06, and the mean is of the changes' sizes, in the principal value whose axis lies nearest to that of HSE06's largest. DD-PBE0 has nearly HSE06's share of exact exchange in this host, so their agreement is little test.", "DD-PBE0": {"overlap_of_the_atoms'_spins": 0.99, "shells_with_the_same_sign_of_a": "8 of 8", "same_strongest_shell": true, "mean_change_in_the_largest_principal_value_percent": 2}, "r²SCAN": {"overlap_of_the_atoms'_spins": 0.97, "shells_with_the_same_sign_of_a": "8 of 8", "same_strongest_shell": false, "mean_change_in_the_largest_principal_value_percent": 11}, "PBEsol": {"overlap_of_the_atoms'_spins": 0.93, "shells_with_the_same_sign_of_a": "8 of 8", "same_strongest_shell": false, "mean_change_in_the_largest_principal_value_percent": 14}}, "host_crystal": {"space_group": "P2_1/c", "primitive_cell_Å": ["5.1136 0.0000 -0.0068", "0.0000 5.1816 0.0000", "-0.8647 0.0000 5.2237"], "supercell_matrix": [[-1, 2, -1], [1, 2, 1], [2, -1, -1]], "nearest_image_Å": 12.4}, "run_times": ["a rough start in PBEsol or PBEsol+U, an HSE06 relaxation, and the couplings in HSE06 and then in the three other methods, in VASP (144 atoms): 6,770 s on 16 vCPUs (Intel Xeon)."]}